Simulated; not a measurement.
{"formula": "ZrTa2B4", "space_group": "Immm", "property": "relaxed structure and formation energy", "method": {"name": "r²SCAN", "program": "dft", "known_error": "On alloys and other crystals with few anions or none in our tests, it missed measured formation enthalpies by 0.05 eV per atom and volumes by 1.5% on average. Its competing phases and elements may have used one too. Put on one zero, their energies agreed within 0.13 meV per atom in nine of ten, but about one magnetic run in fifty ended in another state."}, "notes": ["A learned potential took the relaxation's first steps, and DFT finished it. No distortion of lower symmetry was looked for, except any that an order of spins or orbitals brings, so the crystal may be unstable against one.", "The values with spin–orbit coupling rest on a further run, with no atom moved. All the others leave it out.", "The hull is built from a list of measured and predicted phases of these elements, in the same method. Most of those were relaxed by a learned potential and then loosely by DFT, which in a few left the potential's cell as it was.", "In our tests the cohesive energies of 22 transition metals missed by 0.4 eV per atom on average, and a compound carries its elements' errors in proportion.", "The states at the Fermi level are averaged over about 0.1 eV.", "A label such as B1 counts that element's sites, in the structure's order.", "The formation energy is relative to ω-Zr (lower in r²SCAN than its usual form), bcc Ta and α-rhombohedral B.", "Our list of phases has no other structure of this formula, so none was compared."], "structure": {"cell": {"a": 3.162, "b": 3.373, "c": 14.168}, "sites": [["Zr", "2a", 0, 0, 0], ["Ta", "4j", 0.5, 0, 0.1865], ["B", "4i", 0, 0, 0.4341], ["B", "4j", 0.5, 0, 0.3647]], "relaxed_in": "r²SCAN", "before_relaxation": {"source": "a calculated one from the Alexandria database", "space_group": "Immm", "cell": {"a": 3.171, "b": 3.39, "c": 14.225}, "sites": [["Zr", "2a", 0, 0, 0], ["Ta", "4j", 0.5, 0, 0.1863], ["B", "4i", 0, 0, 0.434], ["B", "4j", 0.5, 0, 0.365]]}}, "values": {"formation_energy_eV_per_atom": -0.933, "energy_above_hull_meV_per_atom": 28, "cohesive_energy_eV_per_atom": 7.56, "band_gap_eV": 0.0, "states_at_fermi_level_per_eV_per_atom": 0.14, "unenhanced_sommerfeld_coefficient_mJ_per_K2_per_mol_of_atoms": 0.33, "density_g_per_cm3": 10.91, "volume_Å3_per_atom": 10.79, "magnetic_order": "none", "formation_energy_with_spin_orbit_eV_per_atom": -0.936, "band_gap_with_spin_orbit_eV": 0.0, "states_at_fermi_level_with_spin_orbit_per_eV_per_atom": 0.13, "dimensions_of_bonding": 3, "is_polar": false, "nearest_neighbours_Å": {"B–B": 1.86, "Ta–B": 2.4, "Zr–B": 2.49}, "neighbours": {"Zr": "12 B (8 at 2.49 and 4 at 2.55 Å), 4 Ta at 3.08 Å and 4 Zr (2 at 3.16 and 2 at 3.37 Å)", "Ta": "7 B (2 at 2.40, 4 at 2.42 and 1 at 2.53 Å), 8 Ta (4 at 2.93, 2 at 3.16 and 2 at 3.37 Å) and 2 Zr at 3.08 Å", "B1": "3 B (2 at 1.86 and 1 at 1.87 Å), 2 Ta at 2.40 Å and 4 Zr at 2.49 Å", "B2": "2 B at 1.86 Å (116° apart), 5 Ta (4 at 2.42 and 1 at 2.53 Å) and 2 Zr at 2.55 Å"}, "lowest_mixture_of_other_formulas": [{"formula": "TaB", "space_group": "Cmcm", "share_of_atoms": 0.571, "formation_energy_eV_per_atom": -0.884, "structure_is_from": "the Materials Project"}, {"formula": "ZrB2", "space_group": "P6/mmm", "share_of_atoms": 0.429, "formation_energy_eV_per_atom": -1.063, "structure_is_from": "the Materials Project"}], "energy_above_that_mixture_meV_per_atom": 28}, "notes_on_the_results": {"notes": ["The relaxed crystal is itself among the listed phases, one from Alexandria.", "No lower state came from starting with parallel spins.", "Its electrons could fill whole bands, but these overlap the next by at least 1.72 eV."]}, "run_times": {"relaxation_and_ground_state": ["The learned potential PET-MAD, first guess at the structure, which DFT may not use (7 atoms): 9 s on 4 vCPUs (Intel Xeon).", "r²SCAN single point, 5 runs (7 atoms): from 8 s (147 k-points, spin-polarised) to 13 s (1,296 k-points) on 4 vCPUs (AMD EPYC), summing to 49 s.", "r²SCAN relaxation (7 atoms, 512 k-points, 6 steps): 18 s on 4 vCPUs (AMD EPYC).", "r²SCAN relaxation (7 atoms, 1,296 k-points, 4 steps): 9 s on 16 vCPUs (AMD EPYC).", "r²SCAN single point with band energies (7 atoms, 640 k-points, bands at 512 k-points): 9 s on 16 vCPUs (AMD EPYC).", "r²SCAN single point with density of states (7 atoms, 243 k-points, 1,944-point k-mesh for the density of states): 15 s on 4 vCPUs (AMD EPYC).", "r²SCAN+SOC single point with density of states (7 atoms, 243 k-points, 1,944-point k-mesh for the density of states): 13 s on 16 vCPUs (AMD EPYC).", "Together these used 14 vCPU-minutes."]}}